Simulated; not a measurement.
{"formula": "Li3Mg13", "space_group": "Amm2", "property": "plasma frequency and Fermi velocity", "method": {"name": "r²SCAN", "program": "The DFT code and BoltzTraP2 26.3.1", "known_error": "In our tests on 28 metals, its plasma frequencies missed the measured ones by 13% in the median and were mostly too high, most of all in the magnets Fe and FeSn, at 1.7 and 2.6 times the measured."}, "notes": ["BoltzTraP2 interpolated the bands from 5096 irreducible k-points. The sums over the Fermi surface are at 300 K, without spin–orbit coupling. The plasma frequency is Drude's, unscreened. All electrons are taken to have one mean free path λ, which isn't calculated. Correlations that make electrons heavier are left out."], "caution": "The crystal's structure or ground state is in some doubt; see the notes after the results.", "values": {"plasma_frequency_eV": 5.66, "rms_fermi_velocity_1e5_m_per_s": 9.0, "resistivity_times_mean_free_path_1e-16_ohm_m2": 14.6, "lowest_plasma_frequency_eV": 5.32, "highest_plasma_frequency_eV": 5.95, "resistivity_times_mean_free_path_along_best_axis_1e-16_ohm_m2": 13.4, "resistivity_times_mean_free_path_along_worst_axis_1e-16_ohm_m2": 15.9}, "structure": {"cell": {"a": 6.344, "b": 10.144, "c": 10.917}, "sites": [["Li", "2a", 0, 0, 0], ["Li", "4c", 0.252, 0, 0.2546], ["Mg", "2a", 0, 0, 0.4993], ["Mg", "2b", 0.5, 0, 0.0047], ["Mg", "2b", 0.5, 0, 0.5001], ["Mg", "4c", 0.2488, 0, 0.7509], ["Mg", "4d", 0, 0.2439, 0.1701], ["Mg", "4e", 0.5, 0.2465, 0.1717], ["Mg", "8f", 0.2485, 0.2495, 0.9198]], "relaxed_in": "r²SCAN", "starting_structure": "a calculated one from the Alexandria database"}, "ground_state": {"method": "r²SCAN", "program": "dft", "energy_above_hull_meV_per_atom": 8, "magnetic_order": "none"}, "notes_on_the_results": {"notes": ["The plasma frequency is 5.95 eV along a, 5.71 along c and 5.32 along b, with a root mean square of 5.66. On their own k-mesh, these sums have 0.33 states per eV and atom at the Fermi level.", "The resistivity times λ is 13.4 × 10⁻¹⁶ Ω m² along a, 14.6 along c and 15.9 along b, with a harmonic mean of 14.6.", "The remaining notes are on the crystal's structure and ground state.", "The crystal's relaxation moved far from the starting structure."]}, "run_times": {"this_property": ["r²SCAN single point with band energies, 13 runs (16 atoms, 128 k-points): from 14 s (bands at 45 k-points) to 8.6 min (bands at 1,810 k-points) on 16 vCPUs (Intel Xeon), summing to 21 min.", "BoltzTraP2, band interpolation and Boltzmann transport, 5 runs (16 atoms, 10 bands): from 4 s (45 irreducible k-points) to 20 s (1,810 irreducible k-points) on 4 vCPUs (AMD EPYC), summing to 45 s.", "BoltzTraP2, band interpolation and Boltzmann transport (16 atoms, 10 bands, 5,096 irreducible k-points): 76 s on 32 vCPUs (AMD EPYC).", "Together these used 6.4 vCPU-hours."]}}